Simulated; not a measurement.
{"formula": "HoZn", "space_group": "Pm-3m", "property": "phonon-limited electrical resistivity", "method": {"name": "Harmonic phonons and their coupling to the electrons by linear response in r²SCAN, without spin–orbit coupling, and then the Boltzmann equation, whose result our own script scales to the converged plasma energy", "program": "our DFT code", "known_error": "In our tests it gave 0.35 to 1.6 times the measured resistivities of 37 compounds, and typically 0.85 times, but no crystal in those tests has 4f moments."}, "notes": ["The mesh of phonons stands for a supercell 15 Å wide. The electrons' smearing of 0.4 eV, with which the phonons were calculated, can hide a weak charge-density wave. For the sums over the Fermi surface, the phonons and their coupling were interpolated onto a much denser mesh.", "The 4f moments of Ho, which would scatter the carriers too, are left out.", "In our tests on 20 superconductors, λ in r²SCAN was typically 1.5 times the value inferred from experiment.", "The remaining notes are on the crystal's structure and ground state.", "Ho is calculated as trivalent, with its 4f electrons held in the core, so their moment and levels are left out. Its PAW file is pslibrary's, regenerated with an added f projector that was set by agreement with VASP."], "caution": "Some of these results are doubtful; see the notes after them.", "values": {"resistivity_300K_microohm_cm": 46, "resistivity_rise_300K_percent_per_K": 0.35, "resistivity_77K_microohm_cm": 9.0, "resistivity_of_8nm_wire_along_best_of_three_axes_300K_microohm_cm": 59, "current_weighted_mean_free_path_300K_nm": 2.6, "drude_lifetime_300K_fs": 5.2, "electronic_thermal_conductivity_by_wiedemann_franz_300K_W_per_m_K": 16, "plasma_energy_eV": 4.5, "root_mean_square_fermi_speed_1e6_m_per_s": 0.42, "states_of_both_spins_at_fermi_level_per_eV_per_atom": 1.0, "electron_phonon_coupling_lambda": 0.64, "transport_electron_phonon_coupling": 0.83, "phonon_energy_below_which_half_of_the_transport_coupling_lies_meV": 14, "phonon_energy_below_which_half_of_the_resistivity_at_77K_lies_meV": 11}, "structure": {"cell": {"a": 3.526}, "sites": [["Ho", "1a", 0, 0, 0], ["Zn", "1b", 0.5, 0.5, 0.5]], "relaxed_in": "r²SCAN", "starting_structure": "a measured one from the Crystallography Open Database"}, "ground_state": {"method": "r²SCAN", "program": "our DFT code", "energy_above_hull_meV_per_atom": 0, "magnetic_order_without_4f_moments": "none"}, "notes_on_the_results": {"notes": ["In μΩ cm, the resistivity is 1207 times the transport coupling, λ_tr, over the square of the plasma energy in eV, times 0.98 for how fully 300 K excites the phonons, and times 0.96 for the rest: the current favours the states that scatter least, and the bands change within kT of the Fermi level. The rise with temperature and the value at 77 K are by Ziman's formula, which at 77 K lay 10 to 80% above the full Boltzmann equation in our tests.", "The mean free path is so short that a real crystal's resistivity would begin to saturate, below the value given. The wire is a square one along an edge of the cubic cell, whose walls scatter every electron diffusely. Wires in other directions may differ: in our two tests on cubic metals, they gave up to 7% more in NiAl, and about twice as much in ReO₃.", "The mean free path isn't scaled to the converged plasma energy, and its convergence with the mesh for the Fermi surface wasn't checked. With an eighth of the points on the mesh for the Fermi surface, the resistivity comes out 3% lower, and the wire's differs by 2%. The full mesh's density of states is within 3% of the converged one. The phonons' own mesh wasn't refined. At q = (0.5, 0, 0) and q = (0.5, 0.5, 0) in the reciprocal axes of the cell that is given, where a distortion would double the primitive cell, the phonons are merely interpolated, so an instability there could be missed."]}, "run_times": {"this_property": ["Our DFT code, r²SCAN single point (2 atoms, 256 k-points): 7 s on 4 vCPUs (Intel Xeon).", "Our DFT code, r²SCAN relaxation, 2 runs (2 atoms, 2 steps): 9 s (2,048 k-points) and 25 s (4,394 k-points) on 4 vCPUs (Intel Xeon).", "Our DFT code, r²SCAN DFPT electron–phonon coupling with its ground state, Boltzmann resistivity and Eliashberg equations (2 atoms, 1,458 k-points, 54-point q-mesh, 27,648-point fine k- and q-mesh): 5.0 min on 16 vCPUs (Intel Xeon).", "Together these used 83 vCPU-minutes."]}}